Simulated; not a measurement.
{"formula": "Ca2AlVO6", "space_group": "P2_1/c", "property": "band gap", "method": {"name": "HSE06, without phonons or spin–orbit coupling, but for the values that name the coupling", "program": "dft", "known_error": "In our tests on 25 oxides of early transition metals to which it gave 2 to 4 eV, HSE06 missed the measured gap, mostly an edge of absorption, by 0.4 eV on average, and was usually too wide."}, "notes": ["HSE06's band edges were sought on its k-mesh, at points where the ground state's bands lie at or near their edges, and where its own levels pointed to a narrower gap. So a place that symmetry doesn't fix is usually taken from those bands, and is only rough.", "Coordinates of k are in the reciprocal axes of the conventional cell."], "values": {"band_gap_eV": 2.99, "gap_type": "indirect", "valence_top_at": "near k = (0.33, 0.33, −0.33)", "conduction_bottom_at": "Γ", "least_direct_gap_eV": 3.03, "least_direct_gap_at": "zone-boundary point k = (0.5, 0.5, −0.5)", "band_gap_with_spin_orbit_eV": 2.99}, "structure": {"cell": {"a": 5.248, "b": 5.266, "c": 9.087, "beta": 125.24}, "sites": [["Ca", "4e", 0.2545, 0.0274, 0.7496], ["Al", "2a", 0, 0, 0], ["V", "2d", 0.5, 0, 0.5], ["O", "4e", 0.1936, 0.0086, 0.2516], ["O", "4e", 0.2515, 0.7184, 0.03], ["O", "4e", 0.3123, 0.2211, 0.0303]], "relaxed_in": "r²SCAN", "starting_structure": "a calculated one from the Alexandria database"}, "ground_state": {"method": "r²SCAN", "program": "dft", "energy_above_hull_meV_per_atom": 46, "band_gap_eV": 1.92, "magnetic_order": "none"}, "notes_on_the_results": {"notes": ["Spin–orbit coupling doesn't change the gap in r²SCAN on this structure, and so is taken not to change HSE06's."]}, "run_times": {"this_property": ["HSE06 single point with band energies (20 atoms, 54 k-points, bands at 10 k-points): 28 s on 16 vCPUs (AMD EPYC).", "r²SCAN+SOC single point with band energies (20 atoms, 48 k-points, with a search for the band edges over many further k-points): 15 s on 16 vCPUs (AMD EPYC).", "Together these used 11 vCPU-minutes.", "Of these, the runs added for a study of the band edges with spin–orbit coupling (methods run: r²SCAN+SOC) used 4.0 vCPU-minutes.", "A calculation may also rest on runs that weren't added for it."]}}